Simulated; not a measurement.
{"formula": "Na2CaUO4", "space_group": "P2/m", "property": "refractive index and optical absorption", "method": {"name": "r²SCAN+U by independent particles, moved to HSE06's gap, without excitons, local fields, phonons or spin–orbit coupling", "program": "dft", "known_error": "We have no test on magnets, and in our tests on 54 other crystals with direct gaps over 1.2 eV, it missed the refractive index measured below the gap by 3% on average."}, "notes": ["In a magnet one shift for all transitions is crude, and those within an ion's own shell, which colour many such crystals, are missing. With uranium, spin–orbit coupling could lower the edge by anything from almost nothing to about 1.2 eV, and no value from this spectrum is corrected for that. If p, d or f levels of uranium form a band edge, spin–orbit coupling mixes them, which can brighten a weak or forbidden transition, though not one that parity forbids, and can shrink the spread between polarisations. r²SCAN+U misplaces the f levels of uranium, so the transitions from or to them are unreliable.", "Spin–orbit coupling, which is left out, splits a partly filled f shell, and may change the gap and this spectrum markedly.", "The onsets share the error of HSE06's gap. We have no test on such magnets, and in our tests on four magnetic dioxides of actinides HSE06 missed the measured gap by 0.3 eV on average.", "Coordinates of k are in the reciprocal axes of the conventional cell.", "The remaining notes are on the crystal's structure and ground state.", "The ground state's moments on uranium are the spins alone, without the orbital moments that spin–orbit coupling brings. The real moments on uranium, and their order, may be quite different, or they may vanish.", "In our tests on UO₂, CeO₂ and CeF₃, the gap in r²SCAN+U was about 1 to 3 eV too narrow (against the measured gaps in Chen and Kaltsoyannis, J. Phys. Chem. C 126, 11426, 2022; Lukens et al., Chemical Science, 2023; and Itoh et al., Journal of Luminescence, 2009).", "With spin–orbit coupling a gap in r²SCAN+U is usually too narrow, so it needn't be nearer the real one than the gap without.", "r²SCAN+U can choose the wrong magnetic order, or give one to a crystal that really has none."], "caution": "The crystal's structure or ground state is in some doubt; see the notes after the results.", "structure": {"cell": {"a": 5.814, "b": 3.505, "c": 5.933, "beta": 108.96}, "sites": [["Na", "1a", 0, 0, 0], ["Na", "1f", 0, 0.5, 0.5], ["Ca", "1e", 0.5, 0.5, 0], ["U", "1g", 0.5, 0, 0.5], ["O", "2m", 0.2888, 0, 0.743], ["O", "2n", 0.2783, 0.5, 0.2696]], "relaxed_in": "r²SCAN+U (U = 1 eV on uranium)", "starting_structure": "a calculated one from the Alexandria database"}, "values": {"refractive_index_at_long_wavelengths": 1.89, "electronic_permittivity": 3.57, "refractive_index_at_589_nm": 1.96, "refractive_index_at_589_nm_by_polarisation": {"at 30° from a": 1.81, "at 11° from c": 1.97, "along b": 2.09}, "birefringence_at_long_wavelengths": 0.184, "birefringence_at_589_nm": 0.281, "abbe_number": null, "onset_of_direct_absorption_at_1_per_μm_eV": 2.7, "onset_above_band_gap_eV": 0.06, "onset_of_direct_absorption_at_10_per_μm_eV": 3.0, "direct_absorption_at_589_nm_per_μm": 0, "efficiency_of_an_ideal_solar_cell_0.5_μm_thick_by_direct_absorption_percent": 8.3}, "ground_state": {"method": "r²SCAN+U", "program": "dft", "energy_above_hull_meV_per_atom": 29, "magnetic_order": "ferromagnetic", "kind_of_order_is_decided_in_this_method": false}, "notes_on_the_results": {"notes": ["Every transition is moved up by 0.88 eV, which makes the least direct gap 2.65 eV, as in HSE06. That is also its band gap.", "The transition across r²SCAN+U's least direct gap, at a point near k = (0.21, 0, −0.19), is weak: its Kane energy 2|p|²/m is 0.05 eV, as a mean over polarisations. No transition at that point up to 3.0 eV higher has a mean Kane energy of 1 eV.", "Some polarisation reaches 1 per μm at 2.66 eV, and at 3.27 eV all of them do, a spread of 0.61 eV. The first polarisation lies along b and the last nearly perpendicular to the bc plane, 90° apart.", "Up to 10 eV, the mean ε₂, smoothed by 0.1 eV, has peaks of 1.5 at 3.1 eV, 0.38 at 4.2 eV, 4.4 at 8.0 eV and 4.3 at 8.9 eV.", "The mean index rises by 0.0984 from 656 to 486 nm, for an Abbe number of 9.8, which doesn't count, since the crystal absorbs at or near those wavelengths.", "Sunlight (AM1.5G) offers 4.5 mA/cm² above the band gap of 2.65 eV, of which a film 500 nm thick on a mirror, with no reflection at its front, absorbs 3.9. With only the radiative loss of a perfect absorber with that gap, a film's efficiency would be 8.3%.", "The remaining notes are on the crystal's structure and ground state.", "The magnetic order is undecided, since the lowest states are too close to rank with confidence."]}, "run_times": {"this_property": ["HSE06 single point with band energies, 2 runs (8 atoms, 54 k-points, bands at 10 k-points, spin-polarised): 1.8 to 1.9 min each on 16 vCPUs.", "PBEsol+U single point, 2 runs (8 atoms, 24 k-points, spin-polarised): 12 to 27 s each on 4 vCPUs (Intel Xeon).", "PBEsol+U search for the lowest filling of the orbitals (8 atoms, 24 k-points, spin-polarised, light settings): 1.9 min on 4 vCPUs (Intel Xeon).", "r²SCAN+U single point with independent-particle optics, 2 runs (8 atoms, 360 k-points, spin-polarised): 33 s (1 k-point for the optics, 30 empty bands) and 91 s (42 empty bands, k·p interpolation between the k-points) on 16 vCPUs.", "Together these used 1.7 vCPU-hours."]}}